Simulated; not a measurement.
{"formula": "Y2MgGe2", "space_group": "P4/mbm", "property": "optical response and colour of a metal", "method": {"name": "r²SCAN", "program": "dft", "known_error": "In our tests on 21 metals, its reflectance near 633 nm missed the measured one by 4 percentage points in the median, but by 19 to 28 in copper, TiN and AuAl₂, and in an earlier test by 38 in VN."}, "notes": ["The spectrum is that of independent particles, without local fields or spin–orbit coupling. The free electrons' damping isn't calculated, but taken as 0.1 eV. The transitions between bands are smeared by 0.1 eV, and their lifetimes, which would smooth peaks and dips, are left out.", "A reflectance is a flat surface's at normal incidence, and the colour is that of its mirror reflection in daylight. They and ε are means over polarisations. The film is free-standing and has that mean ε, and the sunlight is AM1.5G. The sphere is far smaller than the wavelength, and a value for a range is a mean over photon energy.", "The lowest plasmon is taken as the first energy at which ε₁ rises through zero with an ε₂ under 2, or under 5 if that zero is sharp. The strongest peak of energy loss can lie far higher. Over 8 eV ε₁ often grazes zero, so the plasmon can be many eV wide, and another zero could have counted. Its energy hasn't been tested against measurement."], "values": {"unscreened_plasma_energy_of_free_electrons_eV": 2.69, "least_unscreened_plasma_energy_over_polarisations_eV": 2.35, "polarisation_of_plasmon_and_onset": "along c", "lowest_plasmon_eV": 14.73, "interband_onset_eV": null, "reflectance_percent": {"450 nm": 47, "550 nm": 49, "633 nm": 47, "650 nm": 46}, "permittivity_at_633_nm": {"ε1": 13, "ε2": 18}, "interband_ε2": {"0.5 eV": 15, "0.75 eV": 19, "1 eV": 17, "1.25 eV": 14, "1.5 eV": 14, "2 eV": 19, "3 eV": 15, "5 eV": 9.4}, "colour_CIELAB": {"L*": 75, "a*": -2, "b*": 1, "C*": 2}, "sunlight_absorbed_by_an_opaque_piece_percent": 54, "daylight_through_a_10_nm_film_percent": 22, "width_of_hyperbolic_range_eV": 0.0, "absorption_of_a_small_sphere_in_water_um2_per_um3": {"400 to 700 nm": 11, "700 to 1350 nm": 5.0}, "mean_interband_ε2_from_800_to_2500_nm": 16}, "structure": {"cell": {"a": 7.264, "c": 4.242}, "sites": [["Y", "4g", 0.178, 0.678, 0], ["Mg", "2b", 0, 0, 0.5], ["Ge", "4h", 0.3775, 0.8775, 0.5]], "relaxed_in": "r²SCAN", "starting_structure": "a calculated one from the Materials Project"}, "ground_state": {"method": "r²SCAN", "program": "dft", "energy_above_hull_meV_per_atom": 0, "magnetic_order": "none"}, "notes_on_the_results": {"notes": ["The free electrons' plasma energy is 2.69 eV (2.4 across c and 3.3 along c). The plasmon is given for light polarised along c, where the crystal conducts best. That polarisation's ε₁ first rises through zero at 0.71 eV, but with an ε₂ of 15 that is too damped to count as a plasmon. The lowest zero that is sharp, or has little loss, is the plasmon at 14.73 eV.", "Up to 8 eV, the mean ε₂ of the transitions between bands has local peaks of 20 at 0.8 eV and 20 at 2.2 eV. For light polarised along c, the ε₂ of the transitions between bands is already over 1 at 0.3 eV, the lowest energy that is looked at, so no onset is given. A clear window, in which it stays under 1 just above the plasmon, is looked for only where the plasmon lies under 5 eV.", "At 633 nm, depending on the polarisation, it reflects 49% across c and 42% along c, a contrast of 7 points.", "The absorption of a small sphere of it in water has no strong, clear peak between 0.5 and 5 eV, but rises to 56 μm² per μm³ by 5 eV. The sphere's plasmon needs ε₁ near −3.5 and a small ε₂.", "From 3.46 eV to 4.15 eV, ε₁ is negative for one polarisation and positive for another, and that is the widest of several such stretches. But to count as hyperbolic it has to be larger in size than ε₂ in both, and no such range is 0.05 eV wide. Within that stretch it comes nearest at 3.91 eV, where ε is −3.4 + 15i across c and 3.5 + 15i along c."]}, "run_times": {"this_property": ["r²SCAN single point with independent-particle optics (10 atoms, 250 k-points, 84 empty bands): 8.5 min on 4 vCPUs (AMD EPYC)."]}}